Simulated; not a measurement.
{"fragment": "Cu(hfac)2", "formula": "CuC10H2O4F12", "covered_by": "CH3*, 7 in the cell, or 3.8 a nm²", "abbreviations": {"hfac": "hexafluoroacetylacetonate, C5HO2F6"}, "face": "θ-CuAl₂(001)", "about": "Part of a network of reactions for the thermal atomic layer deposition of CuAl2 on itself. The slab was cut from the crystal at rev-vdW-DF2's lattice (a = 6.044, c = 4.870 Å), and is 7.1 Å thick, with its lowest 55% of atoms held and Al outermost. In rev-vdW-DF2 it had the lowest surface energy of 29 endings of 9 low-index faces that aren't polar, each in its smallest cell, at chemical potentials midway between those of the film's equilibria with its two neighbouring solids. In rev-vdW-DF2's tests of this slab with Cl, CO and an adatom, a finer k-mesh than the energies' moved an energy of adsorption by up to 0.07 eV (5.8%), a wider cell (where the site was the same) by 0.02 eV (1.8%), and more held layers by 0.10 eV (8.0%), where the percentages are of those energies' mean size. The film is taken to be this form of the crystal, though it may grow in another, or be amorphous.", "method": "Plane-wave PAW DFT in our DFT code. rev-vdW-DF2 made the structures and vibrations, from starts that learned potentials proposed, and r²SCAN+rVV10, optB88-vdW and RPBE are single points on those structures. optB88-vdW is close kin to rev-vdW-DF2, so their agreement shows little. RPBE has no dispersion, so it binds large fragments too weakly, to the slab and to each other. A star marks what is adsorbed. Energies are electronic, with no zero-point energy unless they say so. PET-MAD ran with D3 dispersion. The slab is Al80Cu30, with its lowest 60 atoms held, in a cell of 1.83 nm² by 25 Å, with a dipole correction. Its k-mesh is 2×2 shifted for structures and 3×3 for energies, which are extrapolated from a Gaussian smearing of 0.2 eV. Each energy had a search for lower electronic states. rev-vdW-DF2's also tested for a magnet, and the other methods have spin only where it found one. In a bond or a structure the slab's atoms are marked (s) and the layer's (l), and z is from the slab's highest atom under the layer alone. Atoms count as bonded within 1.22 times the sum of their covalent radii plus 0.1 Å, and hollows of different stacking aren't told apart. Wavenumbers are with the slab held still, so by the reduced mass the stretch of a bond to one of its atoms is too low, by up to about half where that atom is much the lighter. The layer is held still too, so the stretch of a heavy atom's bond to one of its light atoms can be several times too low. The layer's copies are spectators, and whatever the equation names is added to them. Every structure has that same count, which stay whole on the slab but are arranged anew, and its energy is taken against the layer alone, as its own search arranged it, which needn't be the lowest way. What is added can squeeze the spectators into the rest of a small cell, which can cost more than on a wide face at this coverage. Only a metal atom that is added, bare or in a complex, may bond to spectators, and not if one of its ligands is their like. Any other bond to one counts as another species, and so as another step. Whether such a layer would form, or last at a process's temperature, isn't tested here.", "the_layer_alone_in_rev-vdW-DF2": {"copies_by_their_bonds": {"C to 1 Al": 7}, "it_rebuilds_the_face": "It moves atoms of the slab by up to about 0.9 Å."}, "known_errors": ["Against 9 binding energies of H, O and small molecules on Ru, Rh and Ir, derived from measurements, the mean absolute error was 0.33 eV (29% of the mean size) in rev-vdW-DF2, 0.49 (43%) in r²SCAN+rVV10, 0.33 (29%) in optB88-vdW and 0.29 (25%) in RPBE. In rev-vdW-DF2, all of them were too strong. RPBE's error is mostly that of NH₃ and two alkanes, which it binds too weakly or not at all. In rev-vdW-DF2, 7 differences between them of over 0.2 eV (0.61 on average) were 25% off, and 100% had the right sign. So rev-vdW-DF2 missed our pass mark (0.2 eV and 25%, with differences under 50% off and 85% right in sign). Trends between faces are barely tested. No measured case had a halogen, a precursor or a large ligand, or was on Mo or a compound.", "In all 26 whole reactions that were checked against tabulated enthalpies (of metal halides, carbonyls and RuO₄), all four methods put the way from the gaseous precursor to the film too far uphill, by a mean 1.6 to 1.9 eV a molecule (47% to 57% of the mean size). Their spread doesn't show this error, and how it's shared among the steps is unknown.", "That check is of clean faces. Among spectators only two values were checked, water's binding among O on Ru and CO's barrier to burning among O on Rh (with 0.44 of a layer, against the measured 0.5), and the mean absolute error was 0.18 eV (20% of the mean size) in rev-vdW-DF2, 0.33 (37%) in r²SCAN+rVV10, 0.18 (21%) in optB88-vdW and 0.27 (30%) in RPBE. These are too few for a pass.", "A lower arrangement may exist. A fragment that is no step's reactant has seldom had such a start.", "Of 161 random states and tops on covered faces, a search twice as long from another seed found one lower by over 0.1 eV for 29 (18%), by 1.12 eV at most, and only a higher one for 25. It found one for 1 of the 2 that had none.", "In 14 random cases with no spin in the narrower cells, VASP's r²SCAN+rVV10 gave the saddles' heights over their two ends within 0.008 eV of this program's on average (1.0% of their mean size), and 0.04 eV at worst."], "search": "The learned potential PET-MAD relaxed 56 starts, and then 48 changes to the lowest. The starts brought the free molecule down onto the layer or into a hole in it, or took its poses from the clean face, so a lower form may lie behind a barrier. Some were set aside, as it broke up (8 starts). Another learned potential relaxed the lowest again. DFT relaxed 3 of the proposed structures.", "reaction": "Cu(hfac)2(g) → Cu(hfac)2*", "its_energy_eV": {"covered": {"rev-vdW-DF2": -5.69, "r²SCAN+rVV10": -6.3, "optB88-vdW": -6.23, "RPBE": -1.61, "range": "4.69 eV, 95% of their mean size (0.61 eV without RPBE)", "signs": "agree"}, "clean": {"rev-vdW-DF2": -6.16, "r²SCAN+rVV10": -6.5, "optB88-vdW": -6.59, "RPBE": -3.28}}, "rise_from_the_clean_face_eV": {"rev-vdW-DF2": 0.47, "r²SCAN+rVV10": 0.21, "optB88-vdW": 0.36, "RPBE": 1.67, "range": "1.46 eV, 215% of their mean size (0.26 eV without RPBE)", "signs": "agree"}, "entrance": "PET-MAD pressed the molecule through the layer onto the slab and lifted it off in several ways, and DFT relaxed only the highest point of the lowest one or two, with the height of its centre held and springs that keep its bonds from stretching far, which can raise it. A point whose layer then moved by over 0.8 Å is passed over, so the easiest way in may be lower. It lay 3.3 Å from the slab, and at -0.53 eV against the free molecule in rev-vdW-DF2. So no clear barrier over the gas was seen, but the potential may hide one further in. The layer moved by up to 0.3 Å in that relaxation, so a point further in may lie higher.", "in_rev-vdW-DF2": {"bonded": "Cu to 4 Al and 1 Cu; O to 1 Al (×3); C to 1 Al (×2); F to 1 Al; O to 2 Al", "bonded_on_the_clean_face": "Cu to 4 Al and 1 Cu; O to 1 Al (×3); C to 1 Al (×2); F to 1 Al; O to 2 Al", "bonds_to_the_slab_Å": {"Cu1–Cu(s)": [2.41], "Cu1–Al(s)": [2.57, 2.6, 2.72, 2.8], "O2–Al(s)": [1.85], "C6–Al(s)": [2.14], "O7–Al(s)": [1.79], "F10–Al(s)": [2.41], "O16–Al(s)": [1.84], "C20–Al(s)": [2.14], "O21–Al(s)": [1.86, 1.95]}, "own_bonds_Å": {"Cu1–O2": 2.09, "O2–C3": 1.36, "C3–C4": 1.34, "C4–C6": 1.48, "C6–O7": 1.45, "C6–C8": 1.52, "C8–F9": 1.35, "C8–F10": 1.39, "C8–F11": 1.35, "C3–C12": 1.51, "C12–F13": 1.35, "C12–F14": 1.38, "C12–F15": 1.35, "Cu1–O16": 2.13, "O16–C17": 1.36, "C17–C18": 1.34, "C18–C20": 1.49, "C20–O21": 1.5, "C20–C22": 1.53, "C22–F23": 1.37, "C22–F24": 1.35, "C22–F25": 1.35, "C17–C26": 1.5, "C26–F27": 1.37, "C26–F28": 1.36, "C26–F29": 1.35}, "bader_charge_e": -4.81, "bader_charges_e": {"Cu1": 0.22, "O2": -1.32, "C3": 0.56, "C4": -0.02, "C6": -0.02, "O7": -1.28, "C8": 1.68, "F9": -0.64, "F10": -0.69, "F11": -0.62, "C12": 1.72, "F13": -0.63, "F14": -0.64, "F15": -0.62, "O16": -1.33, "C17": 0.55, "C18": -0.02, "C20": -0.09, "O21": -1.41, "C22": 1.7, "F23": -0.67, "F24": -0.62, "F25": -0.63, "C26": 1.72, "F27": -0.63, "F28": -0.62, "F29": -0.63}, "work_function_eV": {"the_layer_alone": 4.44, "with_it": 4.86}, "to_the_nearest_spectators_Å": ["F9–H(l) 2.41", "F25–H(l) 2.44", "F27–H(l) 2.54"], "structure_Å": "Cu1 0.00 0.00 0.89; O2 1.55 -1.29 1.44; C3 2.50 -0.94 2.34; C4 3.14 0.24 2.40; H5 3.89 0.34 3.19; C6 2.93 1.42 1.54; O7 1.56 1.60 1.12; C8 3.27 2.65 2.38; F9 4.52 2.60 2.89; F10 3.21 3.83 1.65; F11 2.42 2.83 3.41; C12 2.80 -2.03 3.33; F13 3.76 -1.70 4.21; F14 3.22 -3.17 2.69; F15 1.70 -2.38 4.04; O16 -1.96 0.65 1.42; C17 -2.67 1.15 2.45; C18 -3.17 2.40 2.49; H19 -3.81 2.66 3.33; C20 -2.85 3.51 1.56; O21 -1.65 3.19 0.72; C22 -2.45 4.66 2.49; F23 -2.05 5.79 1.82; F24 -1.41 4.34 3.30; F25 -3.49 5.01 3.28; C26 -2.97 0.13 3.51; F27 -3.86 -0.81 3.06; F28 -1.85 -0.55 3.87; F29 -3.51 0.67 4.63; Cu(s) -0.21 0.26 -1.50; Al(s) -1.97 1.51 -0.21; Al(s) 1.18 2.08 -0.56; Al(s) -1.50 -1.61 -0.50; Al(s) 1.60 -1.53 -0.40; Al(s) 4.00 1.12 -0.29; Al(s) 3.56 4.62 -0.60; Al(s) -4.20 3.86 -0.07; Al(s) -1.08 4.39 -0.57; H(l) 6.14 1.01 2.08; H(l) -4.26 7.12 2.34; H(l) -6.15 -1.48 2.16"}, "notes": ["Cu(hfac)2* is bound differently on the clean face (Cu to 4 Al and 1 Cu; O to 1 Al (×3); C to 1 Al (×2); F to 1 Al; O to 2 Al), so the two faces' values are of unlike states."], "doubts": ["Some of these results are doubtful; see the notes after them."], "notes_on_the_results": {"doubts": ["Cu(hfac)2*, with the layer, moves an atom of the slab by about 0.94 Å, so it doesn't simply lie on the face as that was cut.", "On PET-MAD 8 of 56 starts of Cu(hfac)2* broke up, so it may split where it reaches the slab, as most of those starts put it in a ready hole in the layer. Its state is only the lowest that stayed whole.", "On PET-MAD 41 of 112 starts of Cu(hfac)2* on the clean face broke up, so it may split as it lands. Its state is only the lowest that stayed whole."]}, "run_times": ["a search for a fragment's layers with the learned potential PET-MAD (210 atoms): 7,570 s on 16 vCPUs (AMD EPYC).", "anneals by molecular dynamics, and relaxations with a learned potential, and not DFT (138 atoms): 51 s on one shared H100.", "relaxations with a learned potential, and not DFT, 2 runs (138 to 167 atoms): 1 to 2 s each on one shared H100.", "rev-vdW-DF2 relaxation of a slab in our DFT code, 8 runs (138 to 167 atoms): 138 to 860 s each on 16 vCPUs (AMD EPYC, Intel Xeon).", "rev-vdW-DF2 single point on a slab in our DFT code, with a search for lower electronic states, 7 runs (138 to 167 atoms): 48 to 772 s each on 16 vCPUs (AMD EPYC, Intel Xeon).", "a search for a fragment's poses with the learned potential PET-MAD (139 atoms): 3,090 s on 16 vCPUs (AMD EPYC).", "a search for a fragment's poses among spectators with the learned potential PET-MAD (167 atoms): 4,151 s on 16 vCPUs (Intel Xeon).", "r²SCAN+rVV10 single point on a slab in our DFT code, with a search for lower electronic states, 3 runs (138 to 167 atoms): 249 to 818 s each on 16 vCPUs (AMD EPYC, Intel Xeon).", "optB88-vdW single point on a slab in our DFT code, with a search for lower electronic states, 3 runs (138 to 167 atoms): 92 to 355 s each on 16 vCPUs (AMD EPYC, Intel Xeon).", "RPBE single point on a slab in our DFT code, with a search for lower electronic states, 3 runs (138 to 167 atoms): 94 to 149 s each on 16 vCPUs (AMD EPYC, Intel Xeon).", "rev-vdW-DF2 force constants of an adsorbate by finite differences in our DFT code, 5 runs (167 atoms): 899 to 2,912 s each on 16 vCPUs (AMD EPYC, Intel Xeon).", "rev-vdW-DF2 relaxation with a molecule's height held in our DFT code, with the learned potential PET-MAD choosing the steps, 2 runs (167 atoms): 1,412 to 2,207 s each on 16 vCPUs (Intel Xeon).", "rev-vdW-DF2 single point on a slab in our DFT code, with a search for lower electronic states (167 atoms): 308 s on 32 vCPUs (AMD EPYC).", "r²SCAN+rVV10 single point on a slab in our DFT code, with a search for lower electronic states (167 atoms): 562 s on 32 vCPUs (Intel Xeon).", "optB88-vdW single point on a slab in our DFT code, with a search for lower electronic states (167 atoms): 265 s on 32 vCPUs (AMD EPYC).", "RPBE single point on a slab in our DFT code, with a search for lower electronic states (167 atoms): 193 s on 32 vCPUs (AMD EPYC)."]}